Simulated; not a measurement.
{"formula": "Yb4As3", "space_group": "I-43d", "property": "relaxed structure and formation energy", "method": {"name": "r²SCAN", "program": "our DFT code", "known_error": "On compounds other than oxides and halides in our tests, it missed measured formation enthalpies by 0.06 eV per atom and volumes by 1.6% on average. Its competing phases and elements may have used any of our builds. Put on one zero, their energies agreed within 0.13 meV per atom in nine of ten, but about one magnetic run in fifty ended in another state."}, "notes": ["The values with spin–orbit coupling rest on a further run, with no atom moved and the spins started along c. All the others leave it out. In our tests on six compounds, our DFT code and VASP differed by 0.01 eV per atom on average in the coupling's effect on the formation energy.", "The hull is built from a list of measured and predicted phases of these elements, in the same method. Most of those were relaxed by a learned potential and then loosely by DFT, which in a few left the potential's cell as it was.", "The states at the Fermi level are averaged over about 0.1 eV.", "The formation energy is relative to fcc Yb and black As (not its usual form).", "Our list of phases has no other structure of this formula, so none was compared.", "r²SCAN binds trivalent Yb too weakly, by about 0.6 eV for each Yb atom beyond its usual error, and divalent YbCl₂ by 0.4, in our tests against measurement."], "caution": "Some of these results are doubtful; see the notes after them.", "structure": {"cell": {"a": 8.755}, "sites": [["Yb", "16c", 0.0676, 0.0676, 0.0676], ["As", "12a", 0.375, 0, 0.25]], "relaxed_in": "r²SCAN", "before_relaxation": {"source": "a measured one from the Crystallography Open Database", "space_group": "R3c", "cell": {"a": 12.559, "c": 7.528}, "sites": [["Yb", "6a", 0, 0, 0], ["Yb", "18b", 0.044, 0.4529, 0.3187], ["As", "18b", 0.1719, 0.4656, 0.9468]]}}, "values": {"formation_energy_eV_per_atom": -1.508, "energy_above_hull_meV_per_atom": 0, "cohesive_energy_eV_per_atom": 3.89, "band_gap_eV": 0.0, "states_at_fermi_level_per_eV_per_atom": 2.1, "unenhanced_sommerfeld_coefficient_mJ_per_K2_per_mol_of_atoms": 4.96, "density_g_per_cm3": 9.08, "volume_Å3_per_atom": 23.97, "magnetic_order": "ferromagnetic", "kind_of_order_is_decided_in_this_method": false, "net_moment_μB_per_formula_unit": 0.98, "formation_energy_with_spin_orbit_eV_per_atom": -1.521, "band_gap_with_spin_orbit_eV": 0.0, "states_at_fermi_level_with_spin_orbit_per_eV_per_atom": null, "dimensions_of_bonding": 3, "is_polar": false, "nearest_neighbours_Å": {"Yb–As": 2.89}, "neighbours": {"Yb": "6 As (3 at 2.89 and 3 at 3.18 Å) and 3 Yb at 3.41 Å [YbAs₆ octahedron, uneven bonds, angles 80 to 107°]", "As": "8 Yb (4 at 2.89 and 4 at 3.18 Å)"}, "lowest_mixture_of_other_formulas": [{"formula": "Yb5As4", "space_group": "Cmce", "share_of_atoms": 0.771, "formation_energy_eV_per_atom": -1.489, "structure_is_by_analogy": true}, {"formula": "Yb5As3", "space_group": "P6_3/mcm", "share_of_atoms": 0.229, "formation_energy_eV_per_atom": -1.295, "structure_is_by_analogy": true}], "energy_above_that_mixture_meV_per_atom": -63}, "measured": ["Measured at an unlisted temperature, in space group R3c: a = 12.559 Å and c = 7.528 Å (Physik (Berlin) 318, 284, 2002; COD 1532359). The relaxed volume is 2.1% smaller. The relaxed crystal is more symmetric than the measured one: its cell's shape differs by strains of up to 1.4%, and its atoms are displaced by up to 0.08 Å.", "Measurements find no magnetic order, down to 0.045 K, for the crystal whose published structure has space group R3c (quoted by Fulde et al., arXiv:cond-mat/9504078, 1995).", "Measured on Yb4As3 (trigonal charge-ordered, R3c): Sommerfeld coefficient 28.6 mJ/(K²·mol of atoms) (low temperature, approximate value).", "Measured on Yb4As3 (trigonal charge-ordered, R3c): Sommerfeld coefficient 28.6 mJ/(K²·mol of atoms) (approximate, low-temperature semimetal).", "Measured: density 8.977 g/cm³ (anti-Th3P4 type, powder, X-ray density, Guinier X-ray diffraction).", "Measured: density 8.977 g/cm³ (anti-Th3P4 type, X-ray diffraction).", "Measured on Yb4As3 (R3c): volume 24.48 Å³/atom (diffraction)."], "notes_on_the_results": {"notes": ["DFT reaches this structure both by itself and after a learned potential has taken the relaxation's first steps. No distortion of lower symmetry was looked for, except any that an order of spins or orbitals brings, so the crystal may be unstable against one.", "Another state ties with parallel spins, which are shown by convention.", "The crystal's relaxation began in space group R3c with 14 atoms in the primitive cell, and ended within 0.03 Å of the higher symmetry of space group I-43d.", "Through its 6 As, Yb shares faces with 5 Yb, edges with 6 Yb, and corners with 15 Yb (Yb–As–Yb 132 to 160°).", "The relaxed crystal is itself among the listed phases, one from the Materials Project, and the Materials Project or the COD lists a sample in its space group.", "The magnetic order is undecided, since the lowest states are too close to rank with confidence. DFT often gives a metal weak moments that the real one lacks, so this one's may not be real.", "It has no gap, as the valence and conduction bands overlap, by at least 0.35 eV. r²SCAN puts ytterbium's filled 4f states too high, which often closes a gap, and then makes its magnetic order unreliable. In that functional the crystal's electrons nearly fill whole bands, so the real one may well be a semiconductor.", "Spin–orbit coupling takes its largest spin moment from 0.24 to 0.13 μB.", "Its moment on Yb probably comes from its 4f states lying too high, since divalent Yb has none.", "No value is given for the states at the Fermi level with spin–orbit coupling, since the states vary too steeply with energy there for an average to describe them."]}, "run_times": {"relaxation_and_ground_state": ["Our DFT code, r²SCAN single point, 5 runs (14 atoms, spin-polarised): from 8.0 min (108 k-points, light settings) to 16 min (3×3×3 k-mesh) on 4 vCPUs (Intel Xeon), summing to 57 min.", "Our DFT code, r²SCAN single point, 4 runs (spin-polarised, light settings): from 4.7 min (14 atoms, 5×5×5 k-mesh) to 20 min (28 atoms, 54 k-points) on 16 vCPUs (Intel Xeon), summing to 42 min.", "Our DFT code, r²SCAN single point (14 atoms, 256 k-points, spin-polarised): 21 min on 32 vCPUs (Intel Xeon).", "Our DFT code, r²SCAN relaxation, 7 runs: from 29 s (14 atoms, 5×5×5 k-mesh, 5 steps) to 16 min (28 atoms, 128 k-points, spin-polarised, 2 steps) on 16 vCPUs (Intel Xeon), summing to 47 min.", "Our DFT code, r²SCAN relaxation, 2 runs (14 atoms, spin-polarised): 23 min (54 k-points, 5 steps) and 32 min (256 k-points, 2 steps) on 16 vCPUs (Intel Xeon).", "Our DFT code, r²SCAN single point (14 atoms, 5×5×5 k-mesh, light settings): 38 s on 4 vCPUs (Intel Xeon).", "Our DFT code, r²SCAN single point, 11 runs (spin-polarised, light settings): from 41 s to 7.3 min (both of those: 14 atoms, 5×5×5 k-mesh) on 16 vCPUs (Intel Xeon), summing to 30 min.", "Our DFT code, r²SCAN relaxation, with its SCF unconverged, 3 runs (14 atoms, 5×5×5 k-mesh, spin-polarised): from 5.1 min to 58 min (2 steps) on 16 vCPUs (Intel Xeon), summing to 74 min.", "Our DFT code, r²SCAN single point with band energies, 3 runs (14 atoms, 256 k-points, spin-polarised): from 21 min (bands at 15 k-points) to 26 min (bands at 12 k-points) on 16 vCPUs (Intel Xeon), summing to 70 min.", "Our DFT code, r²SCAN single point with density of states (14 atoms, 4×4×4 k-mesh, 8×8×8 k-mesh for the density of states, spin-polarised): 8.4 min on 16 vCPUs (Intel Xeon).", "Our DFT code, r²SCAN+SOC single point with density of states (14 atoms, 4×4×4 k-mesh, 8×8×8 k-mesh for the density of states): 4.4 min on 16 vCPUs (Intel Xeon).", "Together these used 103 vCPU-hours."]}}